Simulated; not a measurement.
{"formula": "CdZnSe2", "space_group": "P3m1", "property": "effective masses", "method": {"name": "r²SCAN+rVV10 without spin–orbit coupling or phonons, as the bare bands' conductivity masses, averaged over each edge's carriers at 300 K", "program": "The DFT code and BoltzTraP2 26.3.1", "known_error": "In our tests against HSE06 with spin–orbit coupling, r²SCAN's mean masses were 8% off for the electrons of 12 semiconductors and 13% off for the holes of nine, which were mostly too light."}, "notes": ["A carrier's mass is the harmonic mean over directions.", "The distance to the next band is the least at one k-point, among the states within 0.1 eV of the edge.", "Spin–orbit coupling splits a degenerate valence top, and can make the holes' density-of-states mass lighter.", "The remaining notes are on the crystal's structure and ground state.", "The gap in r²SCAN+rVV10 is typically 20 to 30% too narrow, by our tests."], "values": {"electron_mass_mₑ": 0.12, "electron_masses_by_direction_mₑ": {"in the ab plane": 0.12, "along c": 0.12}, "electron_density_of_states_mass_mₑ": 0.11, "effective_density_of_conduction_states_at_300_K_per_cm3": 9.6e+17, "conduction_bottom_at": "Γ", "distance_to_the_next_conduction_band_eV": 1.47, "hole_mass_mₑ": 0.99, "hole_masses_by_direction_mₑ": {"in the ab plane": 0.82, "along c": 1.7}, "hole_density_of_states_mass_mₑ": 1.6, "effective_density_of_valence_states_at_300_K_per_cm3": 5.2e+19, "valence_top_at": "Γ", "distance_to_the_next_valence_band_eV": 0.0}, "structure": {"cell": {"a": 4.13, "c": 6.857}, "sites": [["Cd", "1a", 0, 0, 0], ["Zn", "1b", "1/3", "2/3", 0.492], ["Se", "1a", 0, 0, 0.3836], ["Se", "1b", "1/3", "2/3", 0.8476]], "relaxed_in": "r²SCAN+rVV10", "starting_structure": "a calculated one from the Open Quantum Materials Database"}, "ground_state": {"method": "r²SCAN+rVV10", "program": "dft", "energy_above_hull_meV_per_atom": 29, "magnetic_order": "none"}, "notes_on_the_results": {"notes": ["Two bands meet at the valence top.", "The remaining notes are on the crystal's structure and ground state.", "Another structure of this formula, one built by analogy in space group I-42d, lies 25 meV per atom below the crystal."]}, "run_times": {"this_property": ["r²SCAN+rVV10 single point with band energies, 6 runs (4 atoms, 144 k-points): from 8 s (bands at 101 k-points) to 16 s (bands at 320 k-points) on 4 vCPUs (AMD EPYC), summing to 68 s.", "BoltzTraP2, band interpolation and Boltzmann transport (4 atoms, 4 bands, 316 irreducible k-points): 30 s on 4 vCPUs (AMD EPYC).", "Together these used 6.5 vCPU-minutes."]}}